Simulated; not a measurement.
{"formula": "MnGa2Se3S", "space_group": "P1", "property": "refractive index and optical absorption", "method": {"name": "r²SCAN by independent particles, moved to HSE06's gap, without excitons, local fields, phonons or spin–orbit coupling", "program": "dft", "known_error": "We have no test on magnets, and in our tests on 54 other crystals with direct gaps over 1.2 eV, it missed the refractive index measured below the gap by 3% on average."}, "notes": ["In a magnet one shift for all transitions is crude, and those within an ion's own shell, which colour many such crystals, are missing.", "The onsets share the error of HSE06's gap. In our tests on eight chalcogenides of divalent manganese, HSE06 missed the measured gap by 0.3 eV on average, and was about 1 eV too narrow in the one oxide.", "The remaining notes are on the crystal's structure and ground state.", "r²SCAN can choose the wrong magnetic order, or give one to a crystal that really has none."], "caution": "The crystal's structure or ground state is in some doubt; see the notes after the results.", "values": {"refractive_index_at_long_wavelengths": 2.46, "electronic_permittivity": 6.05, "refractive_index_at_589_nm": 2.62, "refractive_index_at_589_nm_by_polarisation": {"at 13° from c": 2.6, "at 22° from a": 2.63, "at 40° from b": 2.64}, "birefringence_at_long_wavelengths": 0.027, "birefringence_at_589_nm": 0.032, "abbe_number": 11, "onset_of_direct_absorption_at_1_per_μm_eV": 2.93, "onset_above_band_gap_eV": 0.09, "onset_of_direct_absorption_at_10_per_μm_eV": 3.35, "direct_absorption_at_589_nm_per_μm": 0, "efficiency_of_an_ideal_solar_cell_0.5_μm_thick_by_direct_absorption_percent": 5.4}, "structure": {"cell": {"a": 5.617, "b": 5.674, "c": 6.647, "alpha": 115.18, "beta": 114.21, "gamma": 90.54}, "sites": [["Mn", "1a", 0, 0, 0], ["Ga", "1a", 0.2412, 0.7315, 0.4869], ["Ga", "1a", 0.4842, 0.4854, 0.9931], ["Se", "1a", 0.104, 0.5861, 0.7231], ["Se", "1a", 0.6048, 0.1196, 0.7238], ["Se", "1a", 0.8573, 0.8676, 0.2614], ["S", "1a", 0.372, 0.3828, 0.2475]], "relaxed_in": "r²SCAN", "starting_structure": "a calculated one from the Open Quantum Materials Database"}, "ground_state": {"method": "r²SCAN", "program": "dft", "energy_above_hull_meV_per_atom": 4, "magnetic_order": "antiferromagnetic"}, "notes_on_the_results": {"notes": ["Every transition is moved up by 0.67 eV, which makes the least direct gap 2.85 eV, as in HSE06. That is also its band gap, to within 0.02 eV.", "The transition across r²SCAN's least direct gap is allowed: its Kane energy 2|p|²/m is 1.56 eV, as a mean over polarisations.", "Some polarisation reaches 1 per μm at 2.86 eV, and at 3.06 eV all of them do, a spread of 0.20 eV. The first polarisation lies at 46° from c and the last at 38° from a, 85° apart.", "Up to 10 eV, the mean ε₂, smoothed, has a peak of 8.6 at 6.9 eV.", "Sunlight (AM1.5G) offers 2.9 mA/cm² above the band gap of 2.83 eV, of which a film 500 nm thick on a mirror, with no reflection at its front, absorbs 2.3. With only the radiative loss of a perfect absorber with that gap, a film's efficiency would be 5.4%.", "The remaining notes are on the crystal's structure and ground state.", "Without a U, the gap in r²SCAN of a compound with moments on an open d shell can be several times too narrow."]}, "run_times": {"this_property": ["HSE06 single point with band energies (14 atoms, 24 k-points, bands at 7 k-points, spin-polarised): 2.2 min on 16 vCPUs (AMD EPYC).", "r²SCAN single point with independent-particle optics, 2 runs (14 atoms, 140 k-points, spin-polarised): 2.1 min (1 k-point for the optics, 35 empty bands) and 28 min (73 empty bands) on 16 vCPUs (AMD EPYC).", "Together these used 8.6 vCPU-hours."]}}